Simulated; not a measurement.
{"material": "amorphous Ca₀.₉Zn₀.₁O₁ on Si", "family": "amorphous insulators on silicon, germanium and other cubic channels", "design": {"channel": "Si", "host": "Ca", "guest": "Zn", "share": 0.1, "nitrogen": 0}, "what": "band alignment of amorphous Ca₀.₉Zn₀.₁O₁ and Si(001), as the mean of 10 stacks", "method": "A stack is periodic, with two abrupt interfaces on Si(001), and has no native oxide, interlayer or hydrogen. No fixed charge is added. The insulator has just enough extra anions to take the electrons of the faces' cut bonds. The insulator was melted and quenched between the faces by the learned potential PET-MAD, with every mass set to 25 u, under restraints that keep the channel whole, its back bonds free of anions, the anions apart and the film unpolarised. Then r²SCAN relaxed it for up to about eight steps at one k-point, with the channel's inner planes held, and lined up the two sides by the potentials at their atoms. The insulator's edges are medians over 5 cells of the glass alone, which PET-MAD quenched and r²SCAN relaxed. They are from PBE0 with 1/ε∞ of exact exchange, in one snapshot of PET-MAD's zero-point and 300 K vibrations. The channel's edges are HSE06's at r²SCAN's lattice, with the valence edge raised as spin–orbit coupling raises r²SCAN's. The code is our DFT code, but for the channel's lattice and spin–orbit shift and the glass's ε∞, which are VASP's. VASP is version 6.6.1, in our patched build r9 for the channel, and our patched build r10 for the permittivity. Stacks and cells of the glass are tested by their structures, with limits of our own, and those that fail are left out of the means. A stack fails if no chain of bonds leads through its insulator, if it holds a molecule of N₂, or if it partly crystallised. A cell of the glass fails for either of the last two reasons, and also counts as partly crystallised if neighbouring cations' bond-order vectors q₆ overlap by over 0.5 on average. One with a bond between two anions is also run in r²SCAN on 2×2×2 k-points, and fails unless it has a gap of at least 0.5 eV there. Any that fail several tests are counted under only one. The method's own check against measurements was made without these tests. PET-MAD gives forces in two ways, as the gradient of its energy and by a quicker direct prediction, which needn't agree with it. The glass alone was quenched with the gradient. The stacks, and the glasses in the method's own check against measurements, were quenched with the direct forces. On average, the middles of the stacks' films are 86% as dense as the glass. The optical permittivity is from r²SCAN in VASP.", "check_against_measurements": {"summary": "This method failed its check, against internal photoemission from one group on 12 channels and photoemission from seven groups on silicon. Between channels, a change in the insulator's conduction edge over the channel's valence edge was 0.68 eV off (root mean square), where 0.5 was allowed and predicting no change gives 0.70. A change of insulator was 0.69 eV off for electrons, against 0.64, and 0.87 for holes, against 0.92. Without silica, both were about twice as far off as predicting no change. Against internal photoemission, the conduction edges of insulators other than silica lay 0.5 eV too low on silicon, on average, and 0.5 eV too high on germanium. Barriers for holes were 0.7 eV too high on average, and Al₂O₃'s and HfO₂'s on silicon 0.9 to 2.3 eV too high. Nine of the alloy channels weren't compared, SiGe among them. The channel's gap, which the barrier for electrons subtracts, is unchecked, as are the density, the permittivity and the bonds.", "properties": {}}, "caveats": ["The potential feels no long-range field, and it sets where the ions near the interface end up, and so the interface's dipole. Melting eight pairs again in r²SCAN moved their mean barriers by up to 0.7 eV, and the standard errors leave that out.", "A stack has a gap if r²SCAN gives it over 0.3 eV at its one k-point. The others are averaged in, and the mean is unsound if they are the majority.", "By our own rule, a cell is partly crystallised if its cations' strongest Bragg peak is over half a perfect crystal's. Glassy ones have 0.15 to 0.4 of it, and some lie between.", "The hybrid's gaps of these glasses can miss those of real films by about 2 eV either way. Silica's is 9.9 eV against a measured 8.9 (Afanas'ev and Stesmans, 2000)."], "percent_of_stacks_with_a_gap": 100.0, "channel_gap_ev": 1.117, "values": {"electron_barrier_ev": 1.169, "hole_barrier_ev": 2.595, "insulator_gap_ev": 4.881, "density_g_cm3": 3.165, "optical_permittivity": 3.409}, "standard_errors_of_sampling": {"electron_barrier_ev": 0.095, "hole_barrier_ev": 0.115, "insulator_gap_ev": 0.07, "density_g_cm3": 0.01, "optical_permittivity": 0.015}, "standard_deviation_between_stacks_ev": 0.293, "with_the_glass_edges_from": {"r2scan": {"electron_barrier_ev": 0.554, "hole_barrier_ev": 1.346}, "hse06": {"electron_barrier_ev": 0.796, "hole_barrier_ev": 2.062}, "dielectric_dependent_pbe0_at_rest": {"electron_barrier_ev": 1.24, "hole_barrier_ev": 2.695}}, "tests_of_the_structures": {"stacks": {"calculated": 10, "passed": 10}, "cells_of_the_glass": {"calculated": 6, "passed": 5, "partly_crystallised": 1}}, "definitions": "The barrier for holes is the channel's valence edge less the insulator's, and that for electrons is the insulator's conduction edge less the channel's. By our own rule, the glass's valence edge passes over one filled level for every 20 anions, which in oxides usually puts it 0.2 to 0.7 eV under the highest, and with nitrogen can put it further. Its conduction edge passes over up to as many empty levels that are spread over fewer than ten atoms.", "run_times": ["r²SCAN and HSE06 on the channel's crystal in our DFT code (8 atoms): 26 s on 16 vCPUs (Intel Xeon).", "melt and quench of the insulator on the channel with PET-MAD, 10 runs (230 atoms): 686 to 2,112 s each on 16 vCPUs (AMD EPYC, Intel Xeon).", "r²SCAN relaxation of the stack in our DFT code, 10 runs (230 atoms): 147 to 583 s each on 16 vCPUs (AMD EPYC, Intel Xeon).", "melt, quench and vibrations of the glass with PET-MAD, on its energy's gradient, 6 runs (114 atoms): 3,669 to 3,876 s each on 4 vCPUs (AMD EPYC).", "r²SCAN relaxation of the glass in our DFT code, 6 runs (114 atoms): 105 to 1,003 s each on 16 vCPUs (AMD EPYC).", "levels of the glass in our DFT code, once with HSE06 and twice with dielectric-dependent PBE0, 6 runs (114 atoms): 354 to 855 s each on 16 vCPUs (AMD EPYC, Intel Xeon)."]}